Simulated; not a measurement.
{"material": "amorphous Si₀.₈Dy₀.₂O₁.₉ on 4H-SiC", "family": "amorphous insulators on GaN and silicon carbide", "design": {"channel": "4H-SiC", "host": "Si", "guest": "Dy", "share": 0.2, "nitrogen": 0}, "what": "one periodic stack of amorphous Si₀.₈Dy₀.₂O₁.₉ and 4H-SiC(0001), with two interfaces", "formula": "Dy8C120H24O88Si152", "method": "Quenched from the melt with the learned potential PET-MAD, and partly relaxed in r²SCAN (our DFT code) with the channel's inner planes held. The barriers use this stack's line-up, HSE06 edges for the channel, and dielectric-dependent PBE0 edges for the vibrating glass. The channel is two mirrored halves, whose backs are capped with hydrogen and face each other across a gap.", "check_against_measurements": {"summary": "Barriers for holes were compared with 18 photoemission values from three groups, mostly of simple oxides on GaN. A change of insulator within one group's values was 0.63 eV off, against 1.03 eV for predicting no change, but among the metal oxides alone it was hardly better than predicting no change. Barriers for electrons failed the same check (1.6 eV off, no better than no change), and oxynitrides, the interface's own dipole and the other properties are unchecked.", "properties": {"barrier for holes": {"bar": "missed, with an error in a change of 0.63 eV, where 0.5 was allowed and predicting no change gives 1.03", "least_change_taken_as_resolved": "0.65 eV"}}, "failed": {"barrier for electrons": "an error in a change of 1.63 eV, against a bar of 0.50 and 1.60 for predicting no change"}}, "known_limit": "Against 12 measured cases on GaN and SiC, ten of this method's conduction edges were within about 0.8 eV, as often high as low. MgO's was about 3 eV too low, and that of an oxide of Al and Ti 1.5 eV too high. So a change in the barrier for electrons between insulators was no better than predicting none. Where our DFT code holds a lanthanide's 4f shell in the core, it uses pslibrary's PAW files with an added f projector. That projector was set by agreement with VASP, so a repeat in VASP isn't wholly independent.", "caveats": ["The learned potential treated Dy as Y. DFT has Dy with its 4f shell in the core, so the edges leave out any 4f levels.", "By our own rule, a cell is partly crystallised if its cations' strongest Bragg peak is over half a perfect crystal's. Glassy ones have 0.15 to 0.4 of it, and some lie between.", "The hybrid's gaps of these glasses can miss those of real films by about 2 eV either way. Silica's is 9.9 eV against a measured 8.9 (Afanas'ev and Stesmans, 2000), and MgO's barriers on GaN are 2.3 eV for holes and 0.1 for electrons, against a measured 1.2 and 2.8 (Supardan and colleagues, 2019)."], "against_photoemission": "This very pair wasn't compared. In the check's SiO₂ on 4H-SiC, the insulator's conduction edge over the channel's valence edge is 0.13 eV above one group's measured value, and the barrier for holes is 0.88 eV above one group's measured value. This design may miss by another amount.", "quench_ps": 13.8, "partly_crystallised": false, "strongest_bragg_peak_of_the_cations": 0.198, "barriers_ev": {"electrons": 1.541, "holes": 3.59}, "r2scan_gap_at_one_k_point_ev": 1.586, "largest_force_left_ev_angstrom": 0.135, "structure_from_learned_potential": {"lattice_angstrom": [[9.228, 5.328, 0.0], [-9.228, 5.328, 0.0], [0.0, 0.0, 47.015]], "sites_fractional": [["Si", 0.0008, 0.5074, 0.5837], ["Si", 0.1656, 0.8304, 0.5829], ["Si", 0.992, 0.9924, 0.5868], ["Si", 0.1731, 0.343, 0.5856], ["Si", 0.3302, 0.6711, 0.5826], ["Si", 0.3361, 0.1706, 0.5841], ["Si", 0.5022, 0.5023, 0.5803], ["Si", 0.6574, 0.8319, 0.58], ["Si", 0.5015, 0.0104, 0.5842], ["Si", 0.6692, 0.338, 0.5806], ["Si", 0.8218, 0.668, 0.5844], ["Si", 0.8356, 0.1715, 0.5846], ["C", 0.1651, 0.6668, 0.5681], ["C", 0.3317, 0.0029, 0.5703], ["C", 0.1638, 0.1675, 0.5736], ["C", 0.3342, 0.5045, 0.5697], ["C", 0.4942, 0.8405, 0.5694], ["C", 0.4988, 0.3337, 0.5682], ["C", 0.6644, 0.6691, 0.5669], ["C", 0.832, 0.0011, 0.5709], ["C", 0.6695, 0.1697, 0.5692], ["C", 0.8342, 0.5064, 0.5701], ["C", 0.9965, 0.832, 0.5712], ["C", 0.0036, 0.3389, 0.5712], ["Si", 0.1662, 0.6663, 0.5289], ["Si", 0.3333, 0.0005, 0.5299], ["Si", 0.1656, 0.1664, 0.5309], ["Si", 0.3327, 0.5006, 0.5294], ["Si", 0.4983, 0.835, 0.5293], ["Si", 0.4994, 0.3328, 0.5288], ["Si", 0.6669, 0.6669, 0.5283], ["Si", 0.8339, 0.0005, 0.5301], ["Si", 0.6672, 0.1665, 0.5294], ["Si", 0.8341, 0.5019, 0.5296], ["Si", 0.9989, 0.833, 0.5303], ["Si", 0.0011, 0.3346, 0.5303], ["C", 0.1667, 0.5, 0.5161], ["C", 0.3333, 0.8333, 0.5161], ["C", 0.1667, 1.0, 0.5161], ["C", 0.3333, 0.3333, 0.5161], ["C", 0.5, 0.6667, 0.5161], ["C", 0.5, 0.1667, 0.5161], ["C", 0.6667, 0.5, 0.5161], ["C", 0.8333, 0.8333, 0.5161], ["C", 0.6667, 1.0, 0.5161], ["C", 0.8333, 0.3333, 0.5161], ["C", 0.0, 0.6667, 0.5161], ["C", 0.0, 0.1667, 0.5161], ["Si", 0.1667, 0.5, 0.4758], ["Si", 0.3333, 0.8333, 0.4758], ["Si", 0.1667, 1.0, 0.4758], ["Si", 0.3333, 0.3333, 0.4758], ["Si", 0.5, 0.6667, 0.4758], ["Si", 0.5, 0.1667, 0.4758], ["Si", 0.6667, 0.5, 0.4758], ["Si", 0.8333, 0.8333, 0.4758], ["Si", 0.6667, 1.0, 0.4758], ["Si", 0.8333, 0.3333, 0.4758], ["Si", 0.0, 0.6667, 0.4758], ["Si", 0.0, 0.1667, 0.4758], ["C", 0.1667, 0.6667, 0.4624], ["C", 0.3333, 0.0, 0.4624], ["C", 0.1667, 0.1667, 0.4624], ["C", 0.3333, 0.5, 0.4624], ["C", 0.5, 0.8333, 0.4624], ["C", 0.5, 0.3333, 0.4624], ["C", 0.6667, 0.6667, 0.4624], ["C", 0.8333, 0.0, 0.4624], ["C", 0.6667, 0.1667, 0.4624], ["C", 0.8333, 0.5, 0.4624], ["C", 0.0, 0.8333, 0.4624], ["C", 0.0, 0.3333, 0.4624], ["Si", 0.1667, 0.6667, 0.4222], ["Si", 0.3333, 0.0, 0.4222], ["Si", 0.1667, 0.1667, 0.4222], ["Si", 0.3333, 0.5, 0.4222], ["Si", 0.5, 0.8333, 0.4222], ["Si", 0.5, 0.3333, 0.4222], ["Si", 0.6667, 0.6667, 0.4222], ["Si", 0.8333, 0.0, 0.4222], ["Si", 0.6667, 0.1667, 0.4222], ["Si", 0.8333, 0.5, 0.4222], ["Si", 0.0, 0.8333, 0.4222], ["Si", 0.0, 0.3333, 0.4222], ["C", 1.0, 0.5, 0.4089], ["C", 0.1667, 0.8333, 0.4089], ["C", 0.0, 0.0, 0.4089], ["C", 0.1667, 0.3333, 0.4089], ["C", 0.3333, 0.6667, 0.4089], ["C", 0.3333, 0.1667, 0.4089], ["C", 0.5, 0.5, 0.4089], ["C", 0.6667, 0.8333, 0.4089], ["C", 0.5, 1.0, 0.4089], ["C", 0.6667, 0.3333, 0.4089], ["C", 0.8333, 0.6667, 0.4089], ["C", 0.8333, 0.1667, 0.4089], ["Si", 1.0, 0.5, 0.3687], ["Si", 0.1667, 0.8333, 0.3687], ["Si", 0.0, 0.0, 0.3687], ["Si", 0.1667, 0.3333, 0.3687], ["Si", 0.3333, 0.6667, 0.3687], ["Si", 0.3333, 0.1667, 0.3687], ["Si", 0.5, 0.5, 0.3687], ["Si", 0.6667, 0.8333, 0.3687], ["Si", 0.5, 1.0, 0.3687], ["Si", 0.6667, 0.3333, 0.3687], ["Si", 0.8333, 0.6667, 0.3687], ["Si", 0.8333, 0.1667, 0.3687], ["C", 0.1667, 0.6667, 0.3552], ["C", 0.3333, 0.0, 0.3552], ["C", 0.1667, 0.1667, 0.3552], ["C", 0.3333, 0.5, 0.3552], ["C", 0.5, 0.8333, 0.3552], ["C", 0.5, 0.3333, 0.3552], ["C", 0.6667, 0.6667, 0.3552], ["C", 0.8333, 0.0, 0.3552], ["C", 0.6667, 0.1667, 0.3552], ["C", 0.8333, 0.5, 0.3552], ["C", 0.0, 0.8333, 0.3552], ["C", 0.0, 0.3333, 0.3552], ["H", 0.1667, 0.6667, 0.3325], ["H", 0.3333, 0.0, 0.3325], ["H", 0.1667, 0.1667, 0.3325], ["H", 0.3333, 0.5, 0.3325], ["H", 0.5, 0.8333, 0.3325], ["H", 0.5, 0.3333, 0.3325], ["H", 0.6667, 0.6667, 0.3325], ["H", 0.8333, 0.0, 0.3325], ["H", 0.6667, 0.1667, 0.3325], ["H", 0.8333, 0.5, 0.3325], ["H", 0.0, 0.8333, 0.3325], ["H", 0.0, 0.3333, 0.3325], ["Si", 0.0006, 0.5041, 0.0008], ["Si", 0.1662, 0.8328, 0.0004], ["Si", 0.006, 0.9984, 0.9993], ["Si", 0.1579, 0.3269, 0.0004], ["Si", 0.3315, 0.6672, 0.0007], ["Si", 0.3313, 0.1716, 0.9996], ["Si", 0.4982, 0.5024, 0.9993], ["Si", 0.6703, 0.8415, 0.999], ["Si", 0.4924, 0.9959, 0.0006], ["Si", 0.6591, 0.3327, 0.9994], ["Si", 0.8313, 0.6685, 0.9969], ["Si", 0.8308, 0.1686, 0.0068], ["C", 0.1661, 0.6677, 0.0145], ["C", 0.3306, 0.0025, 0.0135], ["C", 0.1653, 0.1668, 0.0141], ["C", 0.327, 0.4974, 0.0125], ["C", 0.501, 0.8343, 0.0136], ["C", 0.4983, 0.3352, 0.0137], ["C", 0.6674, 0.6724, 0.0121], ["C", 0.8377, 0.0042, 0.0132], ["C", 0.6613, 0.1652, 0.0129], ["C", 0.8293, 0.4993, 0.0118], ["C", 0.9985, 0.8295, 0.0132], ["C", 0.9965, 0.3357, 0.0145], ["Si", 0.1665, 0.6672, 0.054], ["Si", 0.3323, 0.0003, 0.0535], ["Si", 0.1671, 0.1666, 0.0536], ["Si", 0.3324, 0.4994, 0.0531], ["Si", 0.5001, 0.8328, 0.0536], ["Si", 0.4998, 0.334, 0.0534], ["Si", 0.6671, 0.6679, 0.0526], ["Si", 0.8343, 0.0, 0.054], ["Si", 0.6649, 0.1665, 0.0541], ["Si", 0.8323, 0.5008, 0.0528], ["Si", 0.9997, 0.8322, 0.0531], ["Si", 0.0, 0.3342, 0.0547], ["C", 0.1667, 0.5, 0.0668], ["C", 0.3333, 0.8333, 0.0668], ["C", 0.1667, 1.0, 0.0668], ["C", 0.3333, 0.3333, 0.0668], ["C", 0.5, 0.6667, 0.0668], ["C", 0.5, 0.1667, 0.0668], ["C", 0.6667, 0.5, 0.0668], ["C", 0.8333, 0.8333, 0.0668], ["C", 0.6667, 1.0, 0.0668], ["C", 0.8333, 0.3333, 0.0668], ["C", 0.0, 0.6667, 0.0668], ["C", 0.0, 0.1667, 0.0668], ["Si", 0.1667, 0.5, 0.1071], ["Si", 0.3333, 0.8333, 0.1071], ["Si", 0.1667, 1.0, 0.1071], ["Si", 0.3333, 0.3333, 0.1071], ["Si", 0.5, 0.6667, 0.1071], ["Si", 0.5, 0.1667, 0.1071], ["Si", 0.6667, 0.5, 0.1071], ["Si", 0.8333, 0.8333, 0.1071], ["Si", 0.6667, 1.0, 0.1071], ["Si", 0.8333, 0.3333, 0.1071], ["Si", 0.0, 0.6667, 0.1071], ["Si", 0.0, 0.1667, 0.1071], ["C", 0.1667, 0.6667, 0.1205], ["C", 0.3333, 0.0, 0.1205], ["C", 0.1667, 0.1667, 0.1205], ["C", 0.3333, 0.5, 0.1205], ["C", 0.5, 0.8333, 0.1205], ["C", 0.5, 0.3333, 0.1205], ["C", 0.6667, 0.6667, 0.1205], ["C", 0.8333, 0.0, 0.1205], ["C", 0.6667, 0.1667, 0.1205], ["C", 0.8333, 0.5, 0.1205], ["C", 0.0, 0.8333, 0.1205], ["C", 0.0, 0.3333, 0.1205], ["Si", 0.1667, 0.6667, 0.1607], ["Si", 0.3333, 0.0, 0.1607], ["Si", 0.1667, 0.1667, 0.1607], ["Si", 0.3333, 0.5, 0.1607], ["Si", 0.5, 0.8333, 0.1607], ["Si", 0.5, 0.3333, 0.1607], ["Si", 0.6667, 0.6667, 0.1607], ["Si", 0.8333, 0.0, 0.1607], ["Si", 0.6667, 0.1667, 0.1607], ["Si", 0.8333, 0.5, 0.1607], ["Si", 0.0, 0.8333, 0.1607], ["Si", 0.0, 0.3333, 0.1607], ["C", 1.0, 0.5, 0.1739], ["C", 0.1667, 0.8333, 0.1739], ["C", 0.0, 0.0, 0.1739], ["C", 0.1667, 0.3333, 0.1739], ["C", 0.3333, 0.6667, 0.1739], ["C", 0.3333, 0.1667, 0.1739], ["C", 0.5, 0.5, 0.1739], ["C", 0.6667, 0.8333, 0.1739], ["C", 0.5, 1.0, 0.1739], ["C", 0.6667, 0.3333, 0.1739], ["C", 0.8333, 0.6667, 0.1739], ["C", 0.8333, 0.1667, 0.1739], ["Si", 1.0, 0.5, 0.2142], ["Si", 0.1667, 0.8333, 0.2142], ["Si", 0.0, 0.0, 0.2142], ["Si", 0.1667, 0.3333, 0.2142], ["Si", 0.3333, 0.6667, 0.2142], ["Si", 0.3333, 0.1667, 0.2142], ["Si", 0.5, 0.5, 0.2142], ["Si", 0.6667, 0.8333, 0.2142], ["Si", 0.5, 1.0, 0.2142], ["Si", 0.6667, 0.3333, 0.2142], ["Si", 0.8333, 0.6667, 0.2142], ["Si", 0.8333, 0.1667, 0.2142], ["C", 0.1667, 0.6667, 0.2276], ["C", 0.3333, 0.0, 0.2276], ["C", 0.1667, 0.1667, 0.2276], ["C", 0.3333, 0.5, 0.2276], ["C", 0.5, 0.8333, 0.2276], ["C", 0.5, 0.3333, 0.2276], ["C", 0.6667, 0.6667, 0.2276], ["C", 0.8333, 0.0, 0.2276], ["C", 0.6667, 0.1667, 0.2276], ["C", 0.8333, 0.5, 0.2276], ["C", 0.0, 0.8333, 0.2276], ["C", 0.0, 0.3333, 0.2276], ["H", 0.1667, 0.6667, 0.2504], ["H", 0.3333, 0.0, 0.2504], ["H", 0.1667, 0.1667, 0.2504], ["H", 0.3333, 0.5, 0.2504], ["H", 0.5, 0.8333, 0.2504], ["H", 0.5, 0.3333, 0.2504], ["H", 0.6667, 0.6667, 0.2504], ["H", 0.8333, 0.0, 0.2504], ["H", 0.6667, 0.1667, 0.2504], ["H", 0.8333, 0.5, 0.2504], ["H", 0.0, 0.8333, 0.2504], ["H", 0.0, 0.3333, 0.2504], ["O", 0.3454, 0.1035, 0.7527], ["O", 0.6202, 0.3574, 0.7142], ["O", 0.6348, 0.3089, 0.9648], ["O", 0.714, 0.987, 0.7075], ["O", 0.9325, 0.5378, 0.8718], ["O", 0.0452, 0.3748, 0.9204], ["Si", 0.0799, 0.6793, 0.8831], ["O", 0.3675, 0.8281, 0.9186], ["O", 0.7948, 0.7423, 0.9051], ["Si", 0.6967, 0.7636, 0.7903], ["Dy", 0.5803, 0.8815, 0.8323], ["O", 0.2501, 0.9048, 0.7144], ["Dy", 0.8112, 0.6698, 0.8637], ["O", 0.6236, 0.571, 0.7846], ["O", 0.7746, 0.2558, 0.688], ["O", 0.1636, 0.7514, 0.6649], ["Si", 0.6257, 0.6702, 0.6308], ["O", 0.1029, 0.8533, 0.7734], ["O", 0.3929, 0.7876, 0.6948], ["O", 0.4417, 0.2973, 0.9157], ["Si", 0.1289, 0.1594, 0.8103], ["O", 0.0206, 0.5054, 0.9667], ["O", 0.833, 0.8079, 0.7686], ["Dy", 0.6102, 0.565, 0.9266], ["O", 0.2957, 0.2807, 0.7261], ["O", 0.2508, 0.3689, 0.6744], ["O", 0.4586, 0.1933, 0.8614], ["O", 0.8483, 0.1832, 0.6187], ["O", 0.1105, 0.2971, 0.9673], ["Si", 0.6979, 0.1226, 0.7132], ["O", 0.1848, 0.8259, 0.965], ["O", 0.403, 0.892, 0.7609], ["O", 0.1908, 0.2337, 0.9207], ["O", 0.9478, 0.0731, 0.6677], ["O", 0.0053, 0.2001, 0.8161], ["Si", 0.3839, 0.7479, 0.776], ["O", 0.0613, 0.0142, 0.739], ["O", 0.0834, 0.6454, 0.9176], ["O", 0.6959, 0.8849, 0.9648], ["O", 0.7788, 0.6673, 0.6182], ["O", 0.9782, 0.4721, 0.7576], ["Si", 0.0632, 0.2456, 0.9347], ["O", 0.9728, 0.962, 0.6214], ["Si", 0.6934, 0.3574, 0.6849], ["Si", 0.2714, 0.4011, 0.7083], ["O", 0.5132, 0.5093, 0.6148], ["O", 0.8267, 0.2659, 0.7944], ["O", 0.9171, 0.088, 0.9295], ["Dy", 0.5759, 0.7667, 0.6925], ["O", 0.6455, 0.9416, 0.9137], ["Si", 0.6988, 0.2639, 0.9376], ["O", 0.2152, 0.6961, 0.8642], ["Si", 0.1615, 0.6647, 0.6354], ["O", 0.7092, 0.3987, 0.7701], ["Si", 0.3888, 0.1915, 0.8306], ["Si", 0.2949, 0.4933, 0.6471], ["O", 0.1289, 0.3916, 0.7236], ["Si", 0.2931, 0.1701, 0.9314], ["Si", 0.834, 0.1269, 0.8084], ["Si", 0.3336, 0.8314, 0.9515], ["O", 0.7026, 0.6606, 0.708], ["O", 0.6099, 0.203, 0.9079], ["Si", 0.7498, 0.0094, 0.9399], ["O", 0.1039, 0.7616, 0.823], ["Dy", 0.8772, 0.3812, 0.8397], ["O", 0.5121, 0.0482, 0.6191], ["Si", 0.9811, 0.8474, 0.7509], ["O", 0.3704, 0.1855, 0.6189], ["Si", 0.9998, 0.4875, 0.9329], ["Si", 0.492, 0.7976, 0.9042], ["Si", 0.1241, 0.5261, 0.7391], ["Si", 0.5387, 0.2868, 0.89], ["Si", 0.2362, 0.7678, 0.6954], ["O", 0.7508, 0.1566, 0.9523], ["O", 0.7545, 0.9719, 0.7941], ["O", 0.4696, 0.6083, 0.6545], ["O", 0.4695, 0.9773, 0.966], ["O", 0.5309, 0.0786, 0.7186], ["O", 0.701, 0.7569, 0.8254], ["O", 0.2607, 0.2326, 0.8332], ["O", 0.1717, 0.8061, 0.6165], ["O", 0.0879, 0.5051, 0.823], ["O", 0.4955, 0.814, 0.8704], ["O", 0.3318, 0.6907, 0.9664], ["Dy", 0.5652, 0.4852, 0.7368], ["O", 0.8335, 0.6707, 0.9626], ["O", 0.3154, 0.0302, 0.8154], ["O", 0.6166, 0.7977, 0.6131], ["O", 0.7284, 0.7966, 0.6563], ["O", 0.8294, 0.4193, 0.9274], ["O", 0.6638, 0.3337, 0.6151], ["O", 0.1975, 0.2061, 0.7787], ["O", 0.5117, 0.3091, 0.8097], ["O", 0.5366, 0.7486, 0.7799], ["O", 0.7759, 0.5055, 0.8236], ["O", 0.4794, 0.6507, 0.9144], ["Si", 0.3835, 0.9919, 0.7359], ["O", 0.127, 0.6296, 0.715], ["Si", 0.8212, 0.3378, 0.7639], ["O", 0.945, 0.7273, 0.7267], ["Si", 0.2192, 0.1451, 0.7482], ["O", 0.6419, 0.4561, 0.8831], ["O", 0.5607, 0.2585, 0.6628], ["O", 0.7509, 0.1196, 0.8381], ["O", 0.8199, 0.5292, 0.6802], ["O", 0.0168, 0.9869, 0.966], ["Si", 0.6581, 0.4511, 0.7989], ["Dy", 0.0012, 0.8456, 0.9301], ["Dy", 0.9731, 0.2728, 0.6552], ["O", 0.1691, 0.53, 0.6576], ["O", 0.3063, 0.6611, 0.6178], ["O", 0.3431, 0.7519, 0.811], ["O", 0.053, 0.9838, 0.8148], ["O", 0.9526, 0.8244, 0.6751], ["O", 0.4971, 0.5027, 0.9659], ["O", 0.7787, 0.21, 0.7422], ["Si", 0.5232, 0.2011, 0.6303], ["O", 0.4183, 0.5474, 0.7167], ["O", 0.0415, 0.8057, 0.8812], ["Si", 0.1873, 0.6712, 0.8299], ["O", 0.2301, 0.0095, 0.9214], ["Si", 0.9071, 0.9201, 0.6541], ["Si", 0.8578, 0.6858, 0.6956], ["Si", 0.1478, 0.9081, 0.806], ["O", 0.2572, 0.6031, 0.7621], ["O", 0.1984, 0.3671, 0.6214], ["O", 0.0135, 0.5279, 0.6188], ["O", 0.3285, 0.1849, 0.9655]]}, "structure_after_r2scan": {"lattice_angstrom": [[9.228, 5.328, 0.0], [-9.228, 5.328, 0.0], [0.0, 0.0, 47.015]], "sites_fractional": [["Si", 0.0018, 0.5046, 0.5835], ["Si", 0.1682, 0.8278, 0.5832], ["Si", 0.9942, 0.9903, 0.5862], ["Si", 0.1737, 0.3396, 0.5848], ["Si", 0.332, 0.6672, 0.5822], ["Si", 0.3379, 0.1687, 0.5842], ["Si", 0.5028, 0.5006, 0.58], ["Si", 0.6599, 0.831, 0.5801], ["Si", 0.5028, 0.0077, 0.5838], ["Si", 0.6699, 0.3357, 0.5806], ["Si", 0.8233, 0.6655, 0.5839], ["Si", 0.8374, 0.1691, 0.5844], ["C", 0.1668, 0.6648, 0.5682], ["C", 0.3325, 0.0005, 0.5704], ["C", 0.1652, 0.1651, 0.5735], ["C", 0.335, 0.5017, 0.5692], ["C", 0.4958, 0.838, 0.5695], ["C", 0.5, 0.3325, 0.5683], ["C", 0.6655, 0.6678, 0.5669], ["C", 0.8337, 0.9993, 0.5708], ["C", 0.6709, 0.1681, 0.5692], ["C", 0.8349, 0.5039, 0.5702], ["C", 0.9989, 0.8297, 0.5713], ["C", 0.0044, 0.3369, 0.571], ["Si", 0.1666, 0.666, 0.529], ["Si", 0.3332, 0.0, 0.5299], ["Si", 0.166, 0.1659, 0.5308], ["Si", 0.3328, 0.5002, 0.5292], ["Si", 0.4984, 0.8346, 0.5293], ["Si", 0.4996, 0.3326, 0.5288], ["Si", 0.667, 0.6668, 0.5282], ["Si", 0.834, 0.0001, 0.53], ["Si", 0.6675, 0.1662, 0.5294], ["Si", 0.8341, 0.5013, 0.5296], ["Si", 0.9994, 0.8324, 0.5303], ["Si", 0.0012, 0.3343, 0.5302], ["C", 0.1667, 0.5, 0.5161], ["C", 0.3333, 0.8333, 0.5161], ["C", 0.1667, 1.0, 0.5161], ["C", 0.3333, 0.3333, 0.5161], ["C", 0.5, 0.6667, 0.5161], ["C", 0.5, 0.1667, 0.5161], ["C", 0.6667, 0.5, 0.5161], ["C", 0.8333, 0.8333, 0.5161], ["C", 0.6667, 1.0, 0.5161], ["C", 0.8333, 0.3333, 0.5161], ["C", 0.0, 0.6667, 0.5161], ["C", 0.0, 0.1667, 0.5161], ["Si", 0.1667, 0.5, 0.4758], ["Si", 0.3333, 0.8333, 0.4758], ["Si", 0.1667, 1.0, 0.4758], ["Si", 0.3333, 0.3333, 0.4758], ["Si", 0.5, 0.6667, 0.4758], ["Si", 0.5, 0.1667, 0.4758], ["Si", 0.6667, 0.5, 0.4758], ["Si", 0.8333, 0.8333, 0.4758], ["Si", 0.6667, 1.0, 0.4758], ["Si", 0.8333, 0.3333, 0.4758], ["Si", 0.0, 0.6667, 0.4758], ["Si", 0.0, 0.1667, 0.4758], ["C", 0.1667, 0.6667, 0.4624], ["C", 0.3333, 0.0, 0.4624], ["C", 0.1667, 0.1667, 0.4624], ["C", 0.3333, 0.5, 0.4624], ["C", 0.5, 0.8333, 0.4624], ["C", 0.5, 0.3333, 0.4624], ["C", 0.6667, 0.6667, 0.4624], ["C", 0.8333, 0.0, 0.4624], ["C", 0.6667, 0.1667, 0.4624], ["C", 0.8333, 0.5, 0.4624], ["C", 0.0, 0.8333, 0.4624], ["C", 0.0, 0.3333, 0.4624], ["Si", 0.1667, 0.6667, 0.4222], ["Si", 0.3333, 0.0, 0.4222], ["Si", 0.1667, 0.1667, 0.4222], ["Si", 0.3333, 0.5, 0.4222], ["Si", 0.5, 0.8333, 0.4222], ["Si", 0.5, 0.3333, 0.4222], ["Si", 0.6667, 0.6667, 0.4222], ["Si", 0.8333, 0.0, 0.4222], ["Si", 0.6667, 0.1667, 0.4222], ["Si", 0.8333, 0.5, 0.4222], ["Si", 0.0, 0.8333, 0.4222], ["Si", 0.0, 0.3333, 0.4222], ["C", 1.0, 0.5, 0.4089], ["C", 0.1667, 0.8333, 0.4089], ["C", 0.0, 0.0, 0.4089], ["C", 0.1667, 0.3333, 0.4089], ["C", 0.3333, 0.6667, 0.4089], ["C", 0.3333, 0.1667, 0.4089], ["C", 0.5, 0.5, 0.4089], ["C", 0.6667, 0.8333, 0.4089], ["C", 0.5, 1.0, 0.4089], ["C", 0.6667, 0.3333, 0.4089], ["C", 0.8333, 0.6667, 0.4089], ["C", 0.8333, 0.1667, 0.4089], ["Si", 1.0, 0.5, 0.3687], ["Si", 0.1667, 0.8333, 0.3687], ["Si", 0.0, 0.0, 0.3687], ["Si", 0.1667, 0.3333, 0.3687], ["Si", 0.3333, 0.6667, 0.3687], ["Si", 0.3333, 0.1667, 0.3687], ["Si", 0.5, 0.5, 0.3687], ["Si", 0.6667, 0.8333, 0.3687], ["Si", 0.5, 1.0, 0.3687], ["Si", 0.6667, 0.3333, 0.3687], ["Si", 0.8333, 0.6667, 0.3687], ["Si", 0.8333, 0.1667, 0.3687], ["C", 0.1667, 0.6667, 0.3552], ["C", 0.3333, 0.0, 0.3552], ["C", 0.1667, 0.1667, 0.3552], ["C", 0.3333, 0.5, 0.3552], ["C", 0.5, 0.8333, 0.3552], ["C", 0.5, 0.3333, 0.3552], ["C", 0.6667, 0.6667, 0.3552], ["C", 0.8333, 0.0, 0.3552], ["C", 0.6667, 0.1667, 0.3552], ["C", 0.8333, 0.5, 0.3552], ["C", 0.0, 0.8333, 0.3552], ["C", 0.0, 0.3333, 0.3552], ["H", 0.1667, 0.6667, 0.3325], ["H", 0.3333, 0.0, 0.3325], ["H", 0.1667, 0.1667, 0.3325], ["H", 0.3333, 0.5, 0.3325], ["H", 0.5, 0.8333, 0.3325], ["H", 0.5, 0.3333, 0.3325], ["H", 0.6667, 0.6667, 0.3325], ["H", 0.8333, 0.0, 0.3325], ["H", 0.6667, 0.1667, 0.3325], ["H", 0.8333, 0.5, 0.3325], ["H", 0.0, 0.8333, 0.3325], ["H", 0.0, 0.3333, 0.3325], ["Si", 0.0019, 0.5021, 0.0009], ["Si", 0.1675, 0.8313, 0.0002], ["Si", 0.0066, 0.9964, 0.9985], ["Si", 0.1592, 0.3256, 0.0005], ["Si", 0.3327, 0.6658, 0.0007], ["Si", 0.3323, 0.1698, 0.9994], ["Si", 0.4988, 0.5007, 0.9989], ["Si", 0.6711, 0.8394, 0.9992], ["Si", 0.4936, 0.9951, 0.0006], ["Si", 0.6607, 0.3316, 0.9996], ["Si", 0.8318, 0.6659, 0.9968], ["Si", 0.8306, 0.1672, 0.0054], ["C", 0.167, 0.6665, 0.0143], ["C", 0.3313, 0.0012, 0.0132], ["C", 0.1661, 0.165, 0.0137], ["C", 0.3283, 0.4964, 0.0123], ["C", 0.5019, 0.8332, 0.0135], ["C", 0.499, 0.3338, 0.0134], ["C", 0.6679, 0.6704, 0.012], ["C", 0.8384, 0.0031, 0.0128], ["C", 0.6617, 0.1642, 0.013], ["C", 0.8309, 0.4981, 0.0118], ["C", 0.9993, 0.8282, 0.0127], ["C", 0.9971, 0.3338, 0.0142], ["Si", 0.1665, 0.6669, 0.0539], ["Si", 0.3323, 0.0001, 0.0534], ["Si", 0.167, 0.1661, 0.0534], ["Si", 0.3325, 0.4991, 0.053], ["Si", 0.5003, 0.8327, 0.0535], ["Si", 0.4998, 0.3336, 0.0533], ["Si", 0.6671, 0.6675, 0.0526], ["Si", 0.8347, 0.0004, 0.0538], ["Si", 0.6651, 0.1661, 0.0541], ["Si", 0.8326, 0.5004, 0.0528], ["Si", 1.0, 0.832, 0.0529], ["Si", 0.9996, 0.3334, 0.0545], ["C", 0.1667, 0.5, 0.0668], ["C", 0.3333, 0.8333, 0.0668], ["C", 0.1667, 1.0, 0.0668], ["C", 0.3333, 0.3333, 0.0668], ["C", 0.5, 0.6667, 0.0668], ["C", 0.5, 0.1667, 0.0668], ["C", 0.6667, 0.5, 0.0668], ["C", 0.8333, 0.8333, 0.0668], ["C", 0.6667, 1.0, 0.0668], ["C", 0.8333, 0.3333, 0.0668], ["C", 0.0, 0.6667, 0.0668], ["C", 0.0, 0.1667, 0.0668], ["Si", 0.1667, 0.5, 0.1071], ["Si", 0.3333, 0.8333, 0.1071], ["Si", 0.1667, 1.0, 0.1071], ["Si", 0.3333, 0.3333, 0.1071], ["Si", 0.5, 0.6667, 0.1071], ["Si", 0.5, 0.1667, 0.1071], ["Si", 0.6667, 0.5, 0.1071], ["Si", 0.8333, 0.8333, 0.1071], ["Si", 0.6667, 1.0, 0.1071], ["Si", 0.8333, 0.3333, 0.1071], ["Si", 0.0, 0.6667, 0.1071], ["Si", 0.0, 0.1667, 0.1071], ["C", 0.1667, 0.6667, 0.1205], ["C", 0.3333, 0.0, 0.1205], ["C", 0.1667, 0.1667, 0.1205], ["C", 0.3333, 0.5, 0.1205], ["C", 0.5, 0.8333, 0.1205], ["C", 0.5, 0.3333, 0.1205], ["C", 0.6667, 0.6667, 0.1205], ["C", 0.8333, 0.0, 0.1205], ["C", 0.6667, 0.1667, 0.1205], ["C", 0.8333, 0.5, 0.1205], ["C", 0.0, 0.8333, 0.1205], ["C", 0.0, 0.3333, 0.1205], ["Si", 0.1667, 0.6667, 0.1607], ["Si", 0.3333, 0.0, 0.1607], ["Si", 0.1667, 0.1667, 0.1607], ["Si", 0.3333, 0.5, 0.1607], ["Si", 0.5, 0.8333, 0.1607], ["Si", 0.5, 0.3333, 0.1607], ["Si", 0.6667, 0.6667, 0.1607], ["Si", 0.8333, 0.0, 0.1607], ["Si", 0.6667, 0.1667, 0.1607], ["Si", 0.8333, 0.5, 0.1607], ["Si", 0.0, 0.8333, 0.1607], ["Si", 0.0, 0.3333, 0.1607], ["C", 1.0, 0.5, 0.1739], ["C", 0.1667, 0.8333, 0.1739], ["C", 0.0, 0.0, 0.1739], ["C", 0.1667, 0.3333, 0.1739], ["C", 0.3333, 0.6667, 0.1739], ["C", 0.3333, 0.1667, 0.1739], ["C", 0.5, 0.5, 0.1739], ["C", 0.6667, 0.8333, 0.1739], ["C", 0.5, 1.0, 0.1739], ["C", 0.6667, 0.3333, 0.1739], ["C", 0.8333, 0.6667, 0.1739], ["C", 0.8333, 0.1667, 0.1739], ["Si", 1.0, 0.5, 0.2142], ["Si", 0.1667, 0.8333, 0.2142], ["Si", 0.0, 0.0, 0.2142], ["Si", 0.1667, 0.3333, 0.2142], ["Si", 0.3333, 0.6667, 0.2142], ["Si", 0.3333, 0.1667, 0.2142], ["Si", 0.5, 0.5, 0.2142], ["Si", 0.6667, 0.8333, 0.2142], ["Si", 0.5, 1.0, 0.2142], ["Si", 0.6667, 0.3333, 0.2142], ["Si", 0.8333, 0.6667, 0.2142], ["Si", 0.8333, 0.1667, 0.2142], ["C", 0.1667, 0.6667, 0.2276], ["C", 0.3333, 0.0, 0.2276], ["C", 0.1667, 0.1667, 0.2276], ["C", 0.3333, 0.5, 0.2276], ["C", 0.5, 0.8333, 0.2276], ["C", 0.5, 0.3333, 0.2276], ["C", 0.6667, 0.6667, 0.2276], ["C", 0.8333, 0.0, 0.2276], ["C", 0.6667, 0.1667, 0.2276], ["C", 0.8333, 0.5, 0.2276], ["C", 0.0, 0.8333, 0.2276], ["C", 0.0, 0.3333, 0.2276], ["H", 0.1667, 0.6667, 0.2504], ["H", 0.3333, 0.0, 0.2504], ["H", 0.1667, 0.1667, 0.2504], ["H", 0.3333, 0.5, 0.2504], ["H", 0.5, 0.8333, 0.2504], ["H", 0.5, 0.3333, 0.2504], ["H", 0.6667, 0.6667, 0.2504], ["H", 0.8333, 0.0, 0.2504], ["H", 0.6667, 0.1667, 0.2504], ["H", 0.8333, 0.5, 0.2504], ["H", 0.0, 0.8333, 0.2504], ["H", 0.0, 0.3333, 0.2504], ["O", 0.3602, 0.089, 0.7527], ["O", 0.6377, 0.3478, 0.7145], ["O", 0.6412, 0.31, 0.9647], ["O", 0.7276, 0.9742, 0.7074], ["O", 0.9478, 0.5252, 0.8717], ["O", 0.0575, 0.3752, 0.9201], ["Si", 0.0918, 0.6705, 0.8829], ["O", 0.3737, 0.8241, 0.9185], ["O", 0.8047, 0.7322, 0.9046], ["Si", 0.7195, 0.7528, 0.7906], ["Dy", 0.6007, 0.8645, 0.8328], ["O", 0.2652, 0.8887, 0.7153], ["Dy", 0.822, 0.6548, 0.8637], ["O", 0.6429, 0.5567, 0.7857], ["O", 0.7833, 0.2412, 0.687], ["O", 0.1712, 0.7425, 0.6657], ["Si", 0.6303, 0.6698, 0.6306], ["O", 0.1198, 0.8339, 0.7724], ["O", 0.4025, 0.7707, 0.6944], ["O", 0.4451, 0.289, 0.9148], ["Si", 0.1503, 0.1494, 0.808], ["O", 0.023, 0.502, 0.9668], ["O", 0.8488, 0.7869, 0.7676], ["Dy", 0.6191, 0.5591, 0.9271], ["O", 0.3068, 0.2573, 0.7224], ["O", 0.2649, 0.3667, 0.6727], ["O", 0.4723, 0.1824, 0.8614], ["O", 0.8536, 0.1793, 0.6186], ["O", 0.1137, 0.2942, 0.9672], ["Si", 0.7132, 0.111, 0.7127], ["O", 0.1879, 0.8239, 0.9645], ["O", 0.4238, 0.8796, 0.7613], ["O", 0.1956, 0.2291, 0.9203], ["O", 0.9627, 0.0674, 0.668], ["O", 0.0263, 0.1892, 0.8142], ["Si", 0.4044, 0.7352, 0.7766], ["O", 0.077, 0.9981, 0.7385], ["O", 0.0907, 0.6409, 0.9178], ["O", 0.6987, 0.8793, 0.9646], ["O", 0.7791, 0.662, 0.6177], ["O", 0.0022, 0.4554, 0.759], ["Si", 0.0702, 0.2433, 0.9348], ["O", 0.9764, 0.9577, 0.6209], ["Si", 0.7042, 0.3446, 0.6845], ["Si", 0.2885, 0.3863, 0.7067], ["O", 0.5116, 0.5103, 0.6145], ["O", 0.8376, 0.2446, 0.7941], ["O", 0.9213, 0.0895, 0.9288], ["Dy", 0.5882, 0.7541, 0.693], ["O", 0.6525, 0.9441, 0.9143], ["Si", 0.7051, 0.2594, 0.9387], ["O", 0.2288, 0.6867, 0.8646], ["Si", 0.164, 0.657, 0.6356], ["O", 0.7334, 0.3893, 0.7699], ["Si", 0.4071, 0.1773, 0.8298], ["Si", 0.3036, 0.4943, 0.6453], ["O", 0.1499, 0.3785, 0.7236], ["Si", 0.2967, 0.164, 0.9311], ["Si", 0.8538, 0.1102, 0.8078], ["Si", 0.3378, 0.8296, 0.9514], ["O", 0.7179, 0.6481, 0.7071], ["O", 0.6141, 0.1936, 0.9095], ["Si", 0.7567, 0.0069, 0.9407], ["O", 0.122, 0.7481, 0.822], ["Dy", 0.8972, 0.3656, 0.8399], ["O", 0.5143, 0.0431, 0.6189], ["Si", 0.9992, 0.8313, 0.7499], ["O", 0.3738, 0.1823, 0.6189], ["Si", 0.007, 0.483, 0.9331], ["Si", 0.502, 0.7972, 0.9046], ["Si", 0.1449, 0.5115, 0.7394], ["Si", 0.5465, 0.2769, 0.8903], ["Si", 0.2466, 0.7519, 0.6958], ["O", 0.7589, 0.1542, 0.9545], ["O", 0.7789, 0.9547, 0.7935], ["O", 0.478, 0.6096, 0.6545], ["O", 0.4724, 0.9763, 0.9657], ["O", 0.5467, 0.0668, 0.719], ["O", 0.7235, 0.7444, 0.8259], ["O", 0.2814, 0.2219, 0.831], ["O", 0.179, 0.8007, 0.6169], ["O", 0.1073, 0.4924, 0.8237], ["O", 0.5086, 0.8133, 0.8708], ["O", 0.3343, 0.6887, 0.9662], ["Dy", 0.5882, 0.4796, 0.737], ["O", 0.8334, 0.6653, 0.9623], ["O", 0.3339, 0.0158, 0.8147], ["O", 0.6229, 0.7987, 0.6133], ["O", 0.7369, 0.7945, 0.6562], ["O", 0.8365, 0.4101, 0.9268], ["O", 0.6633, 0.3296, 0.6151], ["O", 0.2176, 0.1998, 0.7764], ["O", 0.5333, 0.2903, 0.8089], ["O", 0.5569, 0.7352, 0.7805], ["O", 0.7951, 0.4878, 0.8239], ["O", 0.494, 0.6516, 0.9144], ["Si", 0.4002, 0.9776, 0.7364], ["O", 0.1398, 0.6123, 0.7154], ["Si", 0.8417, 0.324, 0.7639], ["O", 0.9621, 0.7151, 0.7247], ["Si", 0.2361, 0.1319, 0.7464], ["O", 0.6516, 0.4452, 0.8832], ["O", 0.5675, 0.2478, 0.6632], ["O", 0.7723, 0.0997, 0.8379], ["O", 0.8318, 0.5162, 0.6789], ["O", 0.0177, 0.9824, 0.9651], ["Si", 0.6787, 0.436, 0.7989], ["Dy", 0.0069, 0.8353, 0.9303], ["Dy", 0.9861, 0.2656, 0.6541], ["O", 0.1722, 0.5211, 0.6571], ["O", 0.3093, 0.6494, 0.618], ["O", 0.3621, 0.7376, 0.8115], ["O", 0.0741, 0.9735, 0.812], ["O", 0.9601, 0.8121, 0.6733], ["O", 0.4989, 0.4999, 0.9655], ["O", 0.8004, 0.2024, 0.7408], ["Si", 0.5252, 0.1948, 0.6304], ["O", 0.4362, 0.5298, 0.7163], ["O", 0.0508, 0.7944, 0.88], ["Si", 0.2053, 0.6595, 0.8303], ["O", 0.2332, 0.0041, 0.9204], ["Si", 0.9158, 0.9141, 0.6538], ["Si", 0.8716, 0.6739, 0.6941], ["Si", 0.167, 0.8941, 0.8047], ["O", 0.2815, 0.592, 0.7616], ["O", 0.2004, 0.3616, 0.6206], ["O", 0.0164, 0.5247, 0.6186], ["O", 0.3316, 0.1803, 0.965]]}, "definitions": "The barrier for holes is the channel's valence edge less the insulator's, and that for electrons is the insulator's conduction edge less the channel's. By our own rule, the glass's valence edge passes over one filled level for every 20 anions, which in oxides usually puts it 0.2 to 0.7 eV under the highest, and with nitrogen can put it further. Its conduction edge passes over up to as many empty levels that are spread over fewer than ten atoms.", "run_times": ["r²SCAN and HSE06 on the channel's crystal in our DFT code (8 atoms): 8 s on 16 vCPUs (Intel Xeon).", "melt, quench and vibrations of the glass with PET-MAD, 6 runs (116 atoms): 1,888 to 2,020 s each on 4 vCPUs (AMD EPYC).", "r²SCAN relaxation of the glass in our DFT code, 6 runs (116 atoms): 242 to 491 s each on 16 vCPUs (AMD EPYC, Intel Xeon).", "levels of the glass in our DFT code, once with HSE06 and twice with dielectric-dependent PBE0, 6 runs (116 atoms): 271 to 498 s each on 16 vCPUs (AMD EPYC, Intel Xeon).", "melt and quench of the insulator on the channel with PET-MAD, 10 runs (296 atoms): 737 to 2,373 s each on 16 vCPUs (AMD EPYC, Intel Xeon).", "r²SCAN relaxation of the stack in our DFT code, 10 runs (392 atoms): 191 to 726 s each on 16 vCPUs (AMD EPYC, Intel Xeon)."]}